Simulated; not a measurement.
{"formula": "K2NaYBr6", "space_group": "P2_1/c", "property": "effective masses", "method": {"name": "r²SCAN+rVV10 without spin–orbit coupling or phonons, as the bare bands' conductivity masses, averaged over each edge's carriers at 300 K", "program": "The DFT code and BoltzTraP2 26.3.1"}, "notes": ["A carrier's mass is the harmonic mean over directions.", "The distance to the next band is the least at one k-point, among the states within 0.1 eV of the edge.", "Coordinates of k are in the reciprocal axes of the conventional cell.", "The remaining notes are on the crystal's structure and ground state.", "The gap of a halide in r²SCAN+rVV10 is typically 25 to 35% too narrow, by our tests."], "caution": "Some of these results are doubtful; see the notes after them.", "structure": {"cell": {"a": 7.405, "b": 7.982, "c": 13.003, "beta": 123.81}, "sites": [["K", "4e", 0.2157, 0.0872, 0.7487], ["Na", "2a", 0, 0, 0], ["Y", "2d", 0.5, 0, 0.5], ["Br", "4e", 0.1374, 0.1851, 0.4467], ["Br", "4e", 0.268, 0.7006, 0.4458], ["Br", "4e", 0.3653, 0.0272, 0.2539]], "relaxed_in": "r²SCAN+rVV10", "starting_structure": "a calculated one from the Open Quantum Materials Database"}, "values": {"electron_mass_mₑ": 9.7, "electron_masses_by_direction_mₑ": {"along b": 6.9, "at 12° from the normal to the ab plane": 11, "at 12° from a": 13}, "electron_density_of_states_mass_mₑ": 14, "effective_density_of_conduction_states_at_300_K_per_cm3": 1.3e+21, "conduction_bottom_at": "zone-boundary point k = (0.5, 0, 0)", "distance_to_the_next_conduction_band_eV": 0.0, "hole_mass_mₑ": 7.7, "hole_masses_by_direction_mₑ": {"at 14° from c": 4.8, "along b": 9.9, "at 14° from the normal to the bc plane": 12}, "hole_density_of_states_mass_mₑ": 8.0, "effective_density_of_valence_states_at_300_K_per_cm3": 5.6e+20, "valence_top_at": "Γ", "distance_to_the_next_valence_band_eV": 0.0}, "ground_state": {"method": "r²SCAN+rVV10", "program": "dft", "energy_above_hull_meV_per_atom": 7, "magnetic_order": "none"}, "notes_on_the_results": {"notes": ["The conduction band comes within 0.02 eV of its bottom at Γ too.", "Two bands meet at the conduction bottom, to within 5 meV.", "The remaining notes are on the crystal's structure and ground state.", "Learned potentials relaxed some other structures of this formula and put them higher, and DFT didn't calculate them, so one may still be lower."], "on_the_method": {"known_error": "We have no test on bands as narrow as its electrons' and holes', whose masses depend strongly on the functional, and whose real carriers often hop as small polarons."}}, "run_times": {"this_property": ["r²SCAN+rVV10 single point with band energies, 6 runs (20 atoms, 18 k-points): from 9 s (bands at 14 k-points) to 94 s (bands at 320 k-points) on 16 vCPUs, summing to 3.6 min.", "BoltzTraP2, band interpolation and Boltzmann transport (20 atoms, 19 bands, 414 irreducible k-points): 15 s on 4 vCPUs (AMD EPYC).", "Together these used 58 vCPU-minutes."]}}